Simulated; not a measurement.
{"title": "Dissociative adsorption, on bare Ta(110): SiCl₄ dissociates at its bond to Cl", "sort": "dissociative adsorption", "process": "Steps of this sort occur in chemical vapour and atomic layer deposition. These molecules and this surface are one of many combinations that were calculated for comparison, and need not be a working process.", "equation": "SiCl₄ → SiCl₃* + Cl*", "notation": "A star marks what is bound to the surface.", "surface": "bare Ta(110)", "molecules": ["SiCl₄, silicon tetrachloride"], "series": [{"series": "on several surfaces: SiCl₄ dissociates at its bond to Cl", "what_changes": "the surface", "here": "bare Ta(110)"}, {"series": "on bare Ta(110): MCl₄ dissociates at its bond to Cl", "what_changes": "the central atom M", "here": "Si"}, {"series": "on bare Ta(110): SiL₄ dissociates at its bond to L", "what_changes": "the ligand L", "here": "Cl"}, {"series": "on bare Ta(110): a precursor of Si dissociates at its bond to Cl", "what_changes": "the rest of the precursor", "here": "SiCl₄"}], "method": {"slab": "The slab was cut from the bulk crystal, with 4 atomic layers. The lowest 2 are held at the bulk's places. The cell has r²SCAN+rVV10's own lattice constants. For this record DFT relaxed all but the 32 held atoms of the slab's 64 (Ta₆₄), in a periodic cell of 11.41 by 11.41 Å at 109° (1.23 nm²) that is 27.5 Å high.", "dft": "Plane-wave PAW DFT in our DFT code, with a cutoff of 510 eV (around which the plane waves fade out), a 3×3 mesh of k-points shifted from Γ by 0.5 and 0.5 of a step, Gaussian smearing of 0.2 eV and a dipole correction. Each gas is one molecule in a box, at the same cutoff. Structures were converged on r²SCAN+rVV10's own forces, to 0.03 eV/Å unless a doubt says otherwise, by our optimiser, in which a learned potential only chooses the next point. Each energy is then a single point with a search for lower electronic states, magnetic ones included. The values in rev-vdW-DF2 and RPBE are such single points on r²SCAN+rVV10's structures, and not those methods' own minima or saddles. RPBE has no dispersion term, so can put a state that dispersion binds, as it does a large adsorbed molecule, far too high.", "search": "Paths were searched with the potential PET-MAD (PET-MAD-S 1.6, learned from r²SCAN without spin), with D3(BJ) added. From 8 choices of reacting atoms it relaxed 231 poses with the bonds half made, tried to climb from 22 of them to saddles, and drove the bonds from 20 other starts, and found 26 paths, repeats included. The choices were of these sorts: over one Ta atom; with the molecule's Si brought to a Ta atom bonded to ten Ta, and its Cl to a Ta atom bonded to ten Ta; with only the ligand brought to a Ta atom bonded to ten Ta. A second learned potential made 130 further searches for saddles and relaxed 200 poses of the adsorbed gas. 6 of the lowest paths were then tried in DFT. The record gives one that runs downhill from the gas if there is one, and otherwise the lowest, preferring those without side reactions. Each saddle has a negative curvature in DFT, and was followed down on both sides. A lower path, or another reaction altogether, may exist. Any barrier between the gas and the path's start wasn't searched for in DFT.", "zero_point_terms": "They are harmonic, from the vibrations of 6 atoms at and around the reacting bonds, with all the others held. Each is for r²SCAN+rVV10's own states, and needn't suit a method whose value is between others.", "warnings": "The optimiser's points go through the program's interface for dynamics, which can warn of a trajectory's energy whenever the search jumps to an unrelated structure. A real change of electronic state at a given structure shows against its single point, and is then listed as a doubt."}, "known_errors": ["This sort of step missed our check against measurements. Against 10 barriers from the gas to the dissociation of H₂, CH₄ and NH₃ on elemental metals, derived from experiments, r²SCAN+rVV10 was off by 0.34 eV on average (55% of their mean size), and too low in 9. Of 24 differences over 0.3 eV between those cases, r²SCAN+rVV10 had the right sign in 24, and was off by 0.26 eV (35%) on average. Most of the references are for a rigid face, where ours relaxes. That of H₂ on Ru is on the way in from the gas, where ours is a later saddle. No precursor was checked.", "In 97 random steps of this kind, searched with one potential, a second search with twice the tries found a path more than 0.1 eV lower, or one with no barrier, in 16, where barriers averaged 0.9 eV. Three slower ones hadn't ended, and neither search can find a mechanism that wasn't among its routes.", "On our structures, mostly of non-metals, VASP's single points repeated 133 of r²SCAN+rVV10's barriers to 0.008 eV on average (1% of their mean size), and 159 reaction energies to 0.012 eV (1%). A finer k-mesh moved such values by under 0.01 eV on average (under 1%), and by 0.17 eV at most.", "Energies are electronic ones, extrapolated to no smearing, with no zero-point, thermal or entropy terms and no spin–orbit coupling. They hold for this slab and coverage, and the slab's size wasn't varied for this case."], "doubts": ["Some of these results are doubtful; see the notes after them."], "reacting_bonds": {"site_and_mechanism": "with only the ligand brought to a Ta atom bonded to ten Ta", "bonds_to_break": ["Si65–Cl67"], "pairs_that_the_search_drew_together": ["Cl67–Ta50"]}, "outcome": "One saddle was found on the path.", "values": [{"quantity": "barrier", "definition": "The energy of the saddle less that of the adsorbed complex. The path itself starts 0.09 eV above the latter, and no barrier between those two was calculated.", "eV": {"r²SCAN+rVV10": 0.11, "rev-vdW-DF2": 0.07, "RPBE": 0.03}, "agreement": "The slab's 2 methods with dispersion span 0.04 eV, or 36% of r²SCAN+rVV10's value.", "zero_point_term_to_add_eV": {"r²SCAN+rVV10": -0.02}}, {"quantity": "saddle's energy from the gas", "definition": "The energy of the saddle less that of the reactants apart. It's negative where the saddle lies below the gas's level.", "eV": {"r²SCAN+rVV10": -0.4, "rev-vdW-DF2": -0.28, "RPBE": 0.67}, "agreement": "The slab's 2 methods with dispersion agree on the sign, and span 0.12 eV, or 30% of r²SCAN+rVV10's value. RPBE, without dispersion, has the opposite sign to r²SCAN+rVV10.", "zero_point_term_to_add_eV": {"r²SCAN+rVV10": -0.02}}, {"quantity": "reverse barrier, with further reactions", "definition": "The energy of the saddle less that of the path's end. It isn't that of the equation as written, since other bonds have changed too (in the path's end, Ta49–Si65, Ta50–Si65, Ta52–Cl66, Ta53–Si65, Ta53–Cl66, Ta53–Cl69, Ta54–Si65, Ta56–Cl66 and 2 more formed, and Si65–Cl66 and Si65–Cl69 parted).", "eV": {"r²SCAN+rVV10": 6.96, "rev-vdW-DF2": 6.21, "RPBE": 5.59}, "agreement": "The slab's 2 methods with dispersion span 0.75 eV, or 11% of r²SCAN+rVV10's value.", "zero_point_term_to_add_eV": {"r²SCAN+rVV10": -0.01}}, {"quantity": "largest rise", "definition": "Each method's own largest rise from one state to a later one, between the reactants and the products, among the states that it calculated. In r²SCAN+rVV10 it's from the adsorbed complex to the saddle.", "eV": {"r²SCAN+rVV10": 0.11, "rev-vdW-DF2": 0.07, "RPBE": 0.67}, "agreement": "The slab's 2 methods with dispersion span 0.04 eV, or 36% of r²SCAN+rVV10's value.", "zero_point_term_to_add_eV": {"r²SCAN+rVV10": -0.02}}, {"quantity": "adsorption energy", "definition": "The energy of the adsorbed complex less that of the reactants apart. It's negative where the gas binds, before it reacts. Only places near the reacting sites were searched.", "eV": {"r²SCAN+rVV10": -0.51, "rev-vdW-DF2": -0.35, "RPBE": 0.64}, "agreement": "The slab's 2 methods with dispersion agree on the sign, and span 0.16 eV, or 31% of r²SCAN+rVV10's value. RPBE, without dispersion, has the opposite sign to r²SCAN+rVV10.", "zero_point_term_to_add_eV": {"r²SCAN+rVV10": 0.0}}, {"quantity": "reaction energy, with further reactions", "definition": "The energy of the path's end less that of the reactants apart. It's negative where the step releases energy. The product is the minimum in which this path ends, and may not be the lowest. It isn't that of the equation as written, since other bonds have changed too (in the path's end, Ta49–Si65, Ta50–Si65, Ta52–Cl66, Ta53–Si65, Ta53–Cl66, Ta53–Cl69, Ta54–Si65, Ta56–Cl66 and 2 more formed, and Si65–Cl66 and Si65–Cl69 parted).", "eV": {"r²SCAN+rVV10": -7.37, "rev-vdW-DF2": -6.49, "RPBE": -4.92}, "agreement": "The slab's 2 methods with dispersion agree on the sign, and span 0.88 eV, or 12% of r²SCAN+rVV10's value. RPBE, without dispersion, has the same sign as r²SCAN+rVV10.", "zero_point_term_to_add_eV": {"r²SCAN+rVV10": 0.0}}], "rate_constants": {"about": "log₁₀ of rates in s⁻¹ over one saddle at one site, by harmonic transition-state theory. Each takes its method's energies, and r²SCAN+rVV10's quantum vibrations of the atoms that the zero-point terms cover, with those under 50 cm⁻¹ raised to that. The spread is that of the methods with dispersion. It isn't the whole error, since tunnelling, other paths, anharmonic motion and the other atoms' entropy are left out. None is given where a barrier is too low for the theory, or from a molecule that the method binds by under 3kT. They haven't been checked against measurements, and aren't rates of growth or etching.", "tables": [{"of": "From the gas over the saddle. It's for a free site and an ideal gas at 1 Torr, and holds while adsorbed molecules mostly desorb again. None is given where they would mostly fill the site.", "rates": [{"celsius": 200, "log10_per_second": {"r²SCAN+rVV10": null, "rev-vdW-DF2": 4.3, "RPBE": -5.8}}, {"celsius": 300, "log10_per_second": {"r²SCAN+rVV10": null, "rev-vdW-DF2": 3.9, "RPBE": -4.4}}, {"celsius": 400, "log10_per_second": {"r²SCAN+rVV10": null, "rev-vdW-DF2": 3.7, "RPBE": -3.4}}]}, {"of": "From the adsorbed complex over the saddle. The molecule can desorb instead, so this doesn't rank gases by how readily they react.", "rates": [{"celsius": 100, "log10_per_second": {"r²SCAN+rVV10": 11.0, "rev-vdW-DF2": 11.5, "RPBE": null}, "spread_in_decades": 0.5}, {"celsius": 200, "log10_per_second": {"r²SCAN+rVV10": 11.3, "rev-vdW-DF2": 11.7, "RPBE": null}, "spread_in_decades": 0.4}, {"celsius": 300, "log10_per_second": {"r²SCAN+rVV10": 11.5, "rev-vdW-DF2": 11.9, "RPBE": null}, "spread_in_decades": 0.4}, {"celsius": 400, "log10_per_second": {"r²SCAN+rVV10": 11.7, "rev-vdW-DF2": 11.9, "RPBE": null}, "spread_in_decades": 0.2}]}]}, "notes": ["In the potential, 8 of the 26 paths that were found reached the product with no saddle."], "states": {"about": "All of these are r²SCAN+rVV10's, unless a key names another method. An atom's number is its place in the cell, and a bonded neighbour is any atom within about 1.3 times the sum of the covalent radii, which at a saddle can be a mere contact. Energies count from the surface before the step, with any arriving gas far away. An imaginary wavenumber is from DFT's curvature along a direction that the optimiser's model gave, so its size is a lower limit. Where a molecule has no bound empty level, its LUMO is a state of its box. A d band's centre is taken from 10 eV below the Fermi level to 5 eV above. The dipole is the whole cell's, and is positive where its positive end is on top.", "in_order": [{"state": "the surface before the step", "is": "a minimum", "bonded_neighbours_Å": {"Ta50": "10 Ta at 2.78 to 3.30"}, "bader_charges_e": {"Ta50": -0.13}, "work_function_eV": 4.98, "d_band_centres_from_the_fermi_level_eV": {"Ta50": 0.65}, "dipole_e_Å": 0.04}, {"state": "the arriving gas", "is": "a molecule of SiCl₄", "lengths_Å": {"Si65–Cl67": 2.02}, "bonded_neighbours_Å": {"Si65": "Cl69 2.02, Cl68 2.02, Cl67 2.02, Cl66 2.02", "Cl67": "Si65 2.02"}, "bader_charges_e": {"Si65": 3.03, "Cl67": -0.76}, "homo_lumo_gap_eV": {"r²SCAN+rVV10": 7.08}}, {"state": "the adsorbed complex", "is": "a minimum off the path, the lowest that was found with the gas whole, which may lie at another site", "energy_eV": -0.51, "lengths_Å": {"Si65–Cl67": 2.04, "Cl67–Ta50": 2.88, "Cl69–Ta55": 2.89}, "bonded_neighbours_Å": {"Ta50": "10 Ta at 2.82 to 3.32, Cl67 2.88", "Ta55": "10 Ta at 2.82 to 3.32, Cl69 2.89", "Si65": "Cl68 2.02, Cl66 2.04, Cl69 2.04, Cl67 2.04", "Cl67": "Si65 2.04, Ta50 2.88", "Cl69": "Si65 2.04, Ta55 2.89"}, "bader_charges_e": {"Ta50": 0.01, "Ta55": 0.0, "Si65": 2.97, "Cl67": -0.81, "Cl69": -0.81, "sum over the atoms from the gas": -0.19}, "work_function_eV": 4.02, "dipole_e_Å": 0.68, "other_bonds_since_the_reactants": "Ta54–Cl66 and Ta55–Cl69 formed"}, {"state": "the path's start", "is": "a minimum", "energy_eV": -0.42, "lengths_Å": {"Si65–Cl67": 2.18, "Cl67–Ta50": 2.72}, "other_bonds_since_the_reactants": "Ta51–Cl67 and Ta62–Cl67 formed"}, {"state": "the saddle", "is": "a saddle", "energy_eV": -0.4, "lengths_Å": {"Si65–Cl67": 2.31, "Cl67–Ta50": 2.73}, "imaginary_wavenumber_per_cm": 113, "bonded_neighbours_Å": {"Ta50": "Cl67 2.73, 10 Ta at 2.76 to 3.31", "Si65": "Cl69 2.02, Cl66 2.02, Cl68 2.03, Cl67 2.31", "Cl67": "Si65 2.31, Ta62 2.66, Ta51 2.67, Ta50 2.73"}, "bader_charges_e": {"Ta50": -0.01, "Si65": 2.72, "Cl67": -0.85, "sum over the atoms from the gas": -0.4}, "work_function_eV": 4.39, "dipole_e_Å": 0.45, "other_bonds_since_the_reactants": "Ta51–Cl67 and Ta62–Cl67 formed"}, {"state": "the path's end", "is": "a minimum", "energy_eV": -7.37, "lengths_Å": {"Si65–Cl67": 4.13, "Cl67–Ta50": 2.63}, "bonded_neighbours_Å": {"Ta50": "Cl67 2.63, Si65 2.69, 10 Ta at 2.86 to 3.32", "Si65": "Cl68 2.07, Ta54 2.51, Ta49 2.51, Ta50 2.69, Ta53 2.81", "Cl67": "Ta51 2.53, Ta62 2.53, Ta50 2.63"}, "bader_charges_e": {"Ta50": 0.37, "Si65": 0.0, "Cl67": -0.72, "sum over the atoms from the gas": -2.92}, "work_function_eV": 4.94, "dipole_e_Å": 0.06, "other_bonds_since_the_reactants": "Ta49–Si65, Ta50–Si65, Ta51–Cl67, Ta52–Cl66, Ta53–Si65, Ta53–Cl66, Ta53–Cl69, Ta54–Si65 and 4 more formed, and Si65–Cl66 and Si65–Cl69 parted"}]}, "structures": {"about": "Positions in Å of the reacting groups and the atoms that hold them, with the vacuum along +z. The slab is periodic in its plane, so two bonded atoms may be printed a cell apart. The minima and saddles are r²SCAN+rVV10's.", "the path's start": "Ta49 3.82 5.38 12.89; Ta50 2.91 8.02 12.88; Ta51 1.88 10.83 12.91; Ta52 0.95 13.44 12.88; Ta53 6.68 5.36 12.88; Ta54 5.71 8.05 12.89; Ta56 3.80 13.44 12.89; Ta57 -1.90 5.39 12.89; Ta58 -2.85 8.07 12.88; Ta62 -0.08 8.06 12.91; Si65 2.62 8.25 16.81; Cl66 2.55 6.25 16.79; Cl67 1.57 8.98 15.04; Cl68 1.57 9.01 18.35; Cl69 4.49 8.98 16.77", "the saddle": "Ta49 3.82 5.38 12.89; Ta50 2.92 8.02 12.87; Ta51 1.89 10.83 12.92; Ta52 0.95 13.45 12.88; Ta53 6.68 5.36 12.88; Ta54 5.71 8.05 12.89; Ta56 3.80 13.44 12.89; Ta57 -1.90 5.39 12.89; Ta58 -2.85 8.07 12.88; Ta62 -0.08 8.05 12.92; Si65 2.59 8.20 16.65; Cl66 2.49 6.18 16.68; Cl67 1.40 9.08 14.87; Cl68 1.49 8.95 18.17; Cl69 4.46 8.94 16.74", "the path's end": "Ta49 3.69 5.27 12.86; Ta50 2.89 8.04 12.99; Ta51 1.94 10.81 12.91; Ta52 0.94 13.40 12.96; Ta53 6.56 5.44 13.06; Ta54 5.77 8.21 12.86; Ta56 3.90 13.36 12.90; Ta57 -1.79 5.31 12.90; Ta58 -2.81 8.09 12.96; Ta62 -0.04 8.02 12.91; Si65 4.65 6.80 14.61; Cl66 6.30 3.50 14.80; Cl67 1.28 9.18 14.73; Cl68 4.71 6.76 16.68; Cl69 8.31 6.34 14.80"}, "notes_on_the_results": {"doubts": ["By the path's end, Ta49–Si65, Ta50–Si65, Ta52–Cl66, Ta53–Si65, Ta53–Cl66, Ta53–Cl69, Ta54–Si65, Ta56–Cl66 and 2 more formed, and Si65–Cl66 and Si65–Cl69 parted too. The equation doesn't show that, and the energies include it."]}, "run_times": ["search for the step's paths with the learned potential PET-MAD and D3(BJ) (69 atoms): 2,860 s on 16 vCPUs (AMD EPYC).", "first guesses at the step's saddles with the learned potential PET-MAD and D3(BJ) (69 atoms): 143 s on 16 vCPUs (Intel Xeon).", "searches for saddles and their ends with a learned potential, and not DFT, 3 runs (69 atoms): 10 to 202 s each on one shared H100.", "turning groups about their bonds, with no energies: 2 s on 4 vCPUs (Intel Xeon).", "relaxations with a learned potential, and not DFT, 2 runs (69 atoms): 16 to 45 s each on one shared H100.", "checks of the proposed structures with the learned potential PET-MAD and D3(BJ), 2 runs (69 atoms): 15 to 69 s each on 8 vCPUs (AMD EPYC, Intel Xeon).", "r²SCAN+rVV10 relaxation in our DFT code, with the learned potential PET-MAD choosing the steps, 6 runs (64 to 69 atoms): 255 to 1,733 s each on 16 vCPUs (AMD EPYC, Intel Xeon).", "r²SCAN+rVV10 single point in our DFT code, with a search for lower electronic states, 9 runs (64 to 69 atoms): 1,768 to 5,179 s each on 16 vCPUs (AMD EPYC, AMD EPYC 9755, Intel Xeon, Intel Xeon 6975P-C, Intel Xeon Platinum 8488C).", "r²SCAN+rVV10 relaxation of a molecule in our DFT code, with the learned potential PET-MAD choosing the steps (5 atoms): 17 s on 8 vCPUs (AMD EPYC).", "r²SCAN+rVV10 single point of a molecule in our DFT code, with a search for lower electronic states (5 atoms): 17 s on 8 vCPUs (AMD EPYC).", "r²SCAN+rVV10 search for saddles and their ends in our DFT code, with the learned potential PET-MAD choosing the steps (69 atoms): 24,682 s on 16 vCPUs (AMD EPYC).", "search for the lowest product with the learned potential PET-MAD and D3(BJ) (69 atoms): 141 s on 16 vCPUs (AMD EPYC).", "rev-vdW-DF2 single point of a molecule in our DFT code, with a search for lower electronic states (5 atoms): 14 s on 8 vCPUs (AMD EPYC).", "RPBE single point of a molecule in our DFT code, with a search for lower electronic states (5 atoms): 7 s on 8 vCPUs (AMD EPYC).", "rev-vdW-DF2 single point in our DFT code, with a search for lower electronic states (64 atoms): 1,139 s on 16 vCPUs (AMD EPYC).", "RPBE single point in our DFT code, with a search for lower electronic states (64 atoms): 1,025 s on 16 vCPUs (AMD EPYC).", "rev-vdW-DF2 single points on 3 structures in our DFT code, with a search for lower electronic states (69 atoms): 3,919 s on 16 vCPUs (Intel Xeon 6975P-C).", "RPBE single points on 3 structures in our DFT code, with a search for lower electronic states (69 atoms): 2,021 s on 16 vCPUs (AMD EPYC).", "r²SCAN+rVV10 force constants by finite differences in our DFT code, 4 runs (64 to 69 atoms): 549 to 3,406 s each on 16 vCPUs (AMD EPYC, Intel Xeon 6975P-C).", "r²SCAN+rVV10 force constants by finite differences in our DFT code (5 atoms): 68 s on 8 vCPUs (AMD EPYC)."]}